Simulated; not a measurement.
{"series": "Thermal ALD on ScSi(010) with Si3H8", "what_changes": "the metal's precursor", "about": "These values are gathered from the members' own records, and the series may have further members that aren't given here. A pair of members is compared in the methods that have both. The methods disagree on it if two put it in opposite orders, each by more than any stated margin, and it's otherwise too close to tell if one is within that margin. Signs are counted likewise. A percentage is null where the mean size is within the margin. Agreement between methods doesn't show that they're right.", "quantities": [{"quantity": "the lowest temperature at which the film grows, limited or not, in K"}, {"quantity": "the lowest temperature at which the precursor by itself goes on depositing its metal, or a carbide, nitride, oxide or phosphide of it, in K", "methods_and_checks": ["Our own mean-field simulations of thermal ALD on one face of the film, every 25 °C from 50 to 650 °C, with rate constants from plane-wave DFT: rev-vdW-DF2's structures and vibrations, and each functional's single points. Doses are 10 Pa of the precursor for 2 s and 100 Pa of each co-reactant for 10 s. optB88-vdW is close kin to rev-vdW-DF2, and RPBE has no dispersion, which can give a molecule a false barrier to landing. The model has only the film's own surface and buries free carbon only where a quantity says so, so it can miss the decomposition that ends a real window. It assumes that by-products never return, so that an uphill cycle can run, that a dose of Si or B limits itself, and that just one layer of a compound film can react in a cycle, and mixes freely. It also assumes that H and a co-reactant's own species don't crowd the precursor's, though in DFT's layers they do. Many windows rest on that, so a note gives rev-vdW-DF2's value with shared crowding where it differs. Each cycle has its own list of steps, whose choice can change a carbon-bearing precursor's growth hundreds of times, and decide whether there is any. A full layer can jam, since a step's products need their whole size in it, which can give a false lack of growth. Growth can be very sensitive to those sizes: making one residue 7% smaller cut one cycle's a hundredfold, and giving fragments that differ only in H their own sizes, in place of one, moved some onsets by over 200 K, in several functionals alike. Growth counts as the film's where it's near its composition, the precursor doesn't go on depositing with its residues, and no one foreign solid stays favoured, with over one atom a nm² of its foreign elements on the face, through all the doses (in unlimited growth, the precursor's) of the last cycle, or of most of the last ones where they swing. One usually is after some dose, so a real film may be impure. Growth doesn't count as self-limited where a longer dose of the precursor, or of a co-reactant with Al or Zn, was found to raise the deposit steeply, to several layers. All four functionals put every checked deposition from a halide, a carbonyl or RuO4 too far uphill, by about half of its enthalpy's mean size, so a lack of growth, or etching, may be false even where they agree. This model missed our pass mark against published processes (70% of each outcome right, and temperatures within 50 K, better than guessing their median and 75% in order). So did an earlier version, whose cases guided its changes. It ran at its own doses, on flat faces, and is fitted to no case, but wasn't built blind to any. Growth counted, self-limited or not, at any temperature that the paper tried, unless one foreign solid stayed favoured. The figures are rev-vdW-DF2's. Its new cases are too few for a pass. Of 6 processes that grew the metal, it grew it in 3, but all of those are just old cases with one more dose. In 6 that grew an oxide or a nitride, it grew no metal, but nothing else either. For 7 precursors, its temperatures of decomposition were a mean 219 K from the published ones (42% of the absolute temperature; +162 K with its sign), or 120 K (23%; +40 K) if their carbon can become graphite, against 85 K for guessing their median. Many of the published ones are only upper bounds, and one is disputed. On the old cases, which are no test of the changes, it grew the metal in 19 of the 24 that did (RPBE in 4, and rev-vdW-DF2 in 2 if every adsorbate crowds every other), and wrongly in 3 of the 11 that didn't. It was off by 78 K (16%; +58 K) in 18 lowest reported temperatures of growth, against 47 K for guessing, and by 267 K (50%; +255 K) in 8 of decomposition, or 126 K (24%; +37 K) with graphite, against 86 K. Temperatures outside 50 to 650 °C count as those ends, and without graphite 9 of the 15 precursors didn't decompose below 650 °C. Most of the processes that grew the metal burn the ligands of Ru, Rh or Ir, and none confirms the model's growth from a chloride, or of a silicide or an aluminide. The model also missed our pass mark on published processes for Co, Cu, Ni, Pt, W and four nitrides, with no silicide or aluminide among them. They were listed beforehand, but the model was then changed after runs on closely related cycles, and a few weren't calculated. In rev-vdW-DF2 it grew the metal in 13 of 15 that did (7 if every adsorbate crowds every other, and 4 in RPBE), though two of those were only a Cu precursor's own decomposition. The count stayed at 13 until more of nitrogen's steps were added, which made it 14, but that came after these results had been seen, so the gain is no test. It grew the metal in just 2 of 12 more that had been set aside as poorer tests. It grew a conducting nitride in 2 of 10 that did, and only from 450 °C. Of 28 that gave an oxide, another nitride or nothing, it wrongly grew the conductor in 11 (4 with that crowding), and nothing in 14. With O₂ or O₃ as the only co-reactant, all 12 processes of Co, Cu, Ni and W really gave oxides, but it gave the metal in 7. It was off by a mean 122 K (23% of the absolute temperature; +89 K with its sign) in 11 lowest reported temperatures of growth, most of all on the nitrides, against 79 K for guessing their median. In 11 temperatures of decomposition, many only bounds and none on Cu or Ni, it was off by 264 K (51%; +264 K), or 135 K (26%; +84 K) with graphite, against 66 K. Those figures count as 650 °C the 2 that didn't grow below that, and the 7 that didn't decompose (1 with graphite)."], "members": [{"member": "Sc(Me-amd)3", "note": "No temperature can be given in rev-vdW-DF2, r²SCAN+rVV10, optB88-vdW and RPBE. With shared crowding, 748 K. The precursor's carbon has no sink in the model's main runs, so any that stays shuts the face, and limits the growth by assumption. A lack of deposition by the precursor alone, or a window's upper end, is therefore no sign that it's stable. In the other limit, if its carbon can also become graphite with no barrier, which may be too easy, the precursor alone first goes on depositing at 475 °C in rev-vdW-DF2. Only bare C atoms and chains become graphite, so any other fragments can jam the face, and delay that by over 100 K."}, {"member": "Sc(Me-amd)Cp2", "note": "No temperature can be given in rev-vdW-DF2, r²SCAN+rVV10, optB88-vdW and RPBE. As the precursor lands, a ligand already lets go of much of its hold on the metal, so its binding includes that, and its first barriers aren't those of the whole molecule. Whether a search finds such a form is partly chance, and can make similar precursors' binding differ by over 2 eV. The precursor's carbon has no sink in the model's main runs, so any that stays shuts the face, and limits the growth by assumption. A lack of deposition by the precursor alone, or a window's upper end, is therefore no sign that it's stable. In the other limit, if its carbon can also become graphite with no barrier, which may be too easy, the precursor alone first goes on depositing at 450 °C in rev-vdW-DF2. Only bare C atoms and chains become graphite, so any other fragments can jam the face, and delay that by over 100 K."}, {"member": "Sc(MeCp)3", "note": "No temperature can be given in r²SCAN+rVV10 and RPBE. With shared crowding, 623 K. Any metal from the precursor by itself grows at this compound face's rates, though it would soon cover the face, so such growth may be false. As the precursor lands, a ligand already lets go of much of its hold on the metal, so its binding includes that, and its first barriers aren't those of the whole molecule. Whether a search finds such a form is partly chance, and can make similar precursors' binding differ by over 2 eV. The precursor's carbon has no sink in the model's main runs, so any that stays shuts the face, and limits the growth by assumption. A lack of deposition by the precursor alone, or a window's upper end, is therefore no sign that it's stable. In the other limit, if its carbon can also become graphite with no barrier, which may be too easy, the precursor alone first goes on depositing at 325 °C in rev-vdW-DF2. Only bare C atoms and chains become graphite, so any other fragments can jam the face, and delay that by over 100 K.", "rev-vdW-DF2": 923.0, "optB88-vdW": 748.0}, {"member": "Sc(N(CH3)2)3", "note": "With shared crowding, 673 K. Any metal from the precursor by itself grows at this compound face's rates, though it would soon cover the face, so such growth may be false. The precursor's carbon has no sink in the model's main runs, so any that stays shuts the face, and limits the growth by assumption. A lack of deposition by the precursor alone, or a window's upper end, is therefore no sign that it's stable. In the other limit, if its carbon can also become graphite with no barrier, which may be too easy, the precursor alone first goes on depositing at 425 °C in rev-vdW-DF2. Only bare C atoms and chains become graphite, so any other fragments can jam the face, and delay that by over 100 K.", "rev-vdW-DF2": 698.0, "r²SCAN+rVV10": 773.0, "optB88-vdW": 698.0, "RPBE": 698.0}, {"member": "Sc(acac)3", "note": "No temperature can be given in rev-vdW-DF2, r²SCAN+rVV10, optB88-vdW and RPBE. With shared crowding, 898 K. As the precursor lands, a ligand already lets go of much of its hold on the metal, so its binding includes that, and its first barriers aren't those of the whole molecule. Whether a search finds such a form is partly chance, and can make similar precursors' binding differ by over 2 eV. The precursor's carbon has no sink in the model's main runs, so any that stays shuts the face, and limits the growth by assumption. A lack of deposition by the precursor alone, or a window's upper end, is therefore no sign that it's stable. In the other limit, if its carbon can also become graphite with no barrier, which may be too easy, the precursor alone still stops up to 650 °C in rev-vdW-DF2. Other residues, or fragments that don't reach bare C, can still shut the face, so that is no sign of stability either."}, {"member": "ScBr3", "note": "None up to 923 K in rev-vdW-DF2, r²SCAN+rVV10, optB88-vdW and RPBE. In rev-vdW-DF2 ScBr3's dose is over 10,000 times its vapour pressure at 50 to 325 °C, so it would probably just condense there. The model doesn't let it, so any growth there may be false."}, {"member": "ScCl3", "note": "None up to 923 K in rev-vdW-DF2, r²SCAN+rVV10, optB88-vdW and RPBE. In rev-vdW-DF2 ScCl3's dose is over 10,000 times its vapour pressure at 50 to 350 °C, so it would probably just condense there. The model doesn't let it, so any growth there may be false."}, {"member": "ScCp2Cl", "note": "No temperature can be given in rev-vdW-DF2, r²SCAN+rVV10, optB88-vdW and RPBE. The precursor's carbon has no sink in the model's main runs, so any that stays shuts the face, and limits the growth by assumption. A lack of deposition by the precursor alone, or a window's upper end, is therefore no sign that it's stable. In the other limit, if its carbon can also become graphite with no barrier, which may be too easy, the precursor alone first goes on depositing at 400 °C in rev-vdW-DF2. Only bare C atoms and chains become graphite, so any other fragments can jam the face, and delay that by over 100 K."}, {"member": "ScCp3", "note": "No temperature can be given in rev-vdW-DF2, r²SCAN+rVV10, optB88-vdW and RPBE. As the precursor lands, a ligand already lets go of much of its hold on the metal, so its binding includes that, and its first barriers aren't those of the whole molecule. Whether a search finds such a form is partly chance, and can make similar precursors' binding differ by over 2 eV. The precursor's carbon has no sink in the model's main runs, so any that stays shuts the face, and limits the growth by assumption. A lack of deposition by the precursor alone, or a window's upper end, is therefore no sign that it's stable. In the other limit, if its carbon can also become graphite with no barrier, which may be too easy, the precursor alone first goes on depositing at 425 °C in rev-vdW-DF2. Only bare C atoms and chains become graphite, so any other fragments can jam the face, and delay that by over 100 K."}, {"member": "ScI3", "note": "None up to 923 K in rev-vdW-DF2, r²SCAN+rVV10, optB88-vdW and RPBE. In rev-vdW-DF2 ScI3's dose is over 10,000 times its vapour pressure at 50 to 325 °C, so it would probably just condense there. The model doesn't let it, so any growth there may be false."}]}, {"quantity": "the lowest temperature at which one dose of the precursor by itself leaves a C atom a nm² in broken ligands, in K", "methods_and_checks": ["Our own mean-field simulations of thermal ALD on one face of the film, every 25 °C from 50 to 650 °C, with rate constants from plane-wave DFT: rev-vdW-DF2's structures and vibrations, and each functional's single points. Doses are 10 Pa of the precursor for 2 s and 100 Pa of each co-reactant for 10 s. optB88-vdW is close kin to rev-vdW-DF2, and RPBE has no dispersion, which can give a molecule a false barrier to landing. The model has only the film's own surface and buries free carbon only where a quantity says so, so it can miss the decomposition that ends a real window. It assumes that by-products never return, so that an uphill cycle can run, that a dose of Si or B limits itself, and that just one layer of a compound film can react in a cycle, and mixes freely. It also assumes that H and a co-reactant's own species don't crowd the precursor's, though in DFT's layers they do. Many windows rest on that, so a note gives rev-vdW-DF2's value with shared crowding where it differs. Each cycle has its own list of steps, whose choice can change a carbon-bearing precursor's growth hundreds of times, and decide whether there is any. A full layer can jam, since a step's products need their whole size in it, which can give a false lack of growth. Growth can be very sensitive to those sizes: making one residue 7% smaller cut one cycle's a hundredfold, and giving fragments that differ only in H their own sizes, in place of one, moved some onsets by over 200 K, in several functionals alike. Growth counts as the film's where it's near its composition, the precursor doesn't go on depositing with its residues, and no one foreign solid stays favoured, with over one atom a nm² of its foreign elements on the face, through all the doses (in unlimited growth, the precursor's) of the last cycle, or of most of the last ones where they swing. One usually is after some dose, so a real film may be impure. Growth doesn't count as self-limited where a longer dose of the precursor, or of a co-reactant with Al or Zn, was found to raise the deposit steeply, to several layers. All four functionals put every checked deposition from a halide, a carbonyl or RuO4 too far uphill, by about half of its enthalpy's mean size, so a lack of growth, or etching, may be false even where they agree. This model missed our pass mark against published processes (70% of each outcome right, and temperatures within 50 K, better than guessing their median and 75% in order). So did an earlier version, whose cases guided its changes. It ran at its own doses, on flat faces, and is fitted to no case, but wasn't built blind to any. Growth counted, self-limited or not, at any temperature that the paper tried, unless one foreign solid stayed favoured. The figures are rev-vdW-DF2's. Its new cases are too few for a pass. Of 6 processes that grew the metal, it grew it in 3, but all of those are just old cases with one more dose. In 6 that grew an oxide or a nitride, it grew no metal, but nothing else either. For 7 precursors, its temperatures of decomposition were a mean 219 K from the published ones (42% of the absolute temperature; +162 K with its sign), or 120 K (23%; +40 K) if their carbon can become graphite, against 85 K for guessing their median. Many of the published ones are only upper bounds, and one is disputed. On the old cases, which are no test of the changes, it grew the metal in 19 of the 24 that did (RPBE in 4, and rev-vdW-DF2 in 2 if every adsorbate crowds every other), and wrongly in 3 of the 11 that didn't. It was off by 78 K (16%; +58 K) in 18 lowest reported temperatures of growth, against 47 K for guessing, and by 267 K (50%; +255 K) in 8 of decomposition, or 126 K (24%; +37 K) with graphite, against 86 K. Temperatures outside 50 to 650 °C count as those ends, and without graphite 9 of the 15 precursors didn't decompose below 650 °C. Most of the processes that grew the metal burn the ligands of Ru, Rh or Ir, and none confirms the model's growth from a chloride, or of a silicide or an aluminide. The model also missed our pass mark on published processes for Co, Cu, Ni, Pt, W and four nitrides, with no silicide or aluminide among them. They were listed beforehand, but the model was then changed after runs on closely related cycles, and a few weren't calculated. In rev-vdW-DF2 it grew the metal in 13 of 15 that did (7 if every adsorbate crowds every other, and 4 in RPBE), though two of those were only a Cu precursor's own decomposition. The count stayed at 13 until more of nitrogen's steps were added, which made it 14, but that came after these results had been seen, so the gain is no test. It grew the metal in just 2 of 12 more that had been set aside as poorer tests. It grew a conducting nitride in 2 of 10 that did, and only from 450 °C. Of 28 that gave an oxide, another nitride or nothing, it wrongly grew the conductor in 11 (4 with that crowding), and nothing in 14. With O₂ or O₃ as the only co-reactant, all 12 processes of Co, Cu, Ni and W really gave oxides, but it gave the metal in 7. It was off by a mean 122 K (23% of the absolute temperature; +89 K with its sign) in 11 lowest reported temperatures of growth, most of all on the nitrides, against 79 K for guessing their median. In 11 temperatures of decomposition, many only bounds and none on Cu or Ni, it was off by 264 K (51%; +264 K), or 135 K (26%; +84 K) with graphite, against 66 K. Those figures count as 650 °C the 2 that didn't grow below that, and the 7 that didn't decompose (1 with graphite)."], "members": [{"member": "Sc(Me-amd)3", "note": "None up to 923 K in RPBE. Perhaps lower in rev-vdW-DF2, r²SCAN+rVV10 and optB88-vdW. With shared crowding, 473 K. The precursor's carbon has no sink in the model's main runs, so any that stays shuts the face, and limits the growth by assumption. A lack of deposition by the precursor alone, or a window's upper end, is therefore no sign that it's stable. In the other limit, if its carbon can also become graphite with no barrier, which may be too easy, the precursor alone first goes on depositing at 475 °C in rev-vdW-DF2. Only bare C atoms and chains become graphite, so any other fragments can jam the face, and delay that by over 100 K.", "rev-vdW-DF2": 323.0, "r²SCAN+rVV10": 323.0, "optB88-vdW": 323.0}, {"member": "Sc(Me-amd)Cp2", "note": "None up to 923 K in RPBE. With shared crowding, 548 K. As the precursor lands, a ligand already lets go of much of its hold on the metal, so its binding includes that, and its first barriers aren't those of the whole molecule. Whether a search finds such a form is partly chance, and can make similar precursors' binding differ by over 2 eV. The precursor's carbon has no sink in the model's main runs, so any that stays shuts the face, and limits the growth by assumption. A lack of deposition by the precursor alone, or a window's upper end, is therefore no sign that it's stable. In the other limit, if its carbon can also become graphite with no barrier, which may be too easy, the precursor alone first goes on depositing at 450 °C in rev-vdW-DF2. Only bare C atoms and chains become graphite, so any other fragments can jam the face, and delay that by over 100 K.", "rev-vdW-DF2": 523.0, "r²SCAN+rVV10": 548.0, "optB88-vdW": 523.0}, {"member": "Sc(MeCp)3", "note": "None up to 923 K in RPBE. Perhaps lower in rev-vdW-DF2, r²SCAN+rVV10 and optB88-vdW. With shared crowding, 373 K. Any metal from the precursor by itself grows at this compound face's rates, though it would soon cover the face, so such growth may be false. As the precursor lands, a ligand already lets go of much of its hold on the metal, so its binding includes that, and its first barriers aren't those of the whole molecule. Whether a search finds such a form is partly chance, and can make similar precursors' binding differ by over 2 eV. The precursor's carbon has no sink in the model's main runs, so any that stays shuts the face, and limits the growth by assumption. A lack of deposition by the precursor alone, or a window's upper end, is therefore no sign that it's stable. In the other limit, if its carbon can also become graphite with no barrier, which may be too easy, the precursor alone first goes on depositing at 325 °C in rev-vdW-DF2. Only bare C atoms and chains become graphite, so any other fragments can jam the face, and delay that by over 100 K.", "rev-vdW-DF2": 323.0, "r²SCAN+rVV10": 323.0, "optB88-vdW": 323.0}, {"member": "Sc(N(CH3)2)3", "note": "Perhaps lower in rev-vdW-DF2, r²SCAN+rVV10, optB88-vdW and RPBE. Any metal from the precursor by itself grows at this compound face's rates, though it would soon cover the face, so such growth may be false. The precursor's carbon has no sink in the model's main runs, so any that stays shuts the face, and limits the growth by assumption. A lack of deposition by the precursor alone, or a window's upper end, is therefore no sign that it's stable. In the other limit, if its carbon can also become graphite with no barrier, which may be too easy, the precursor alone first goes on depositing at 425 °C in rev-vdW-DF2. Only bare C atoms and chains become graphite, so any other fragments can jam the face, and delay that by over 100 K.", "rev-vdW-DF2": 323.0, "r²SCAN+rVV10": 323.0, "optB88-vdW": 323.0, "RPBE": 323.0}, {"member": "Sc(acac)3", "note": "Perhaps lower in rev-vdW-DF2, r²SCAN+rVV10, optB88-vdW and RPBE. As the precursor lands, a ligand already lets go of much of its hold on the metal, so its binding includes that, and its first barriers aren't those of the whole molecule. Whether a search finds such a form is partly chance, and can make similar precursors' binding differ by over 2 eV. The precursor's carbon has no sink in the model's main runs, so any that stays shuts the face, and limits the growth by assumption. A lack of deposition by the precursor alone, or a window's upper end, is therefore no sign that it's stable. In the other limit, if its carbon can also become graphite with no barrier, which may be too easy, the precursor alone still stops up to 650 °C in rev-vdW-DF2. Other residues, or fragments that don't reach bare C, can still shut the face, so that is no sign of stability either.", "rev-vdW-DF2": 323.0, "r²SCAN+rVV10": 323.0, "optB88-vdW": 323.0, "RPBE": 323.0}, {"member": "ScCp2Cl", "note": "Perhaps lower in rev-vdW-DF2, r²SCAN+rVV10, optB88-vdW and RPBE. The precursor's carbon has no sink in the model's main runs, so any that stays shuts the face, and limits the growth by assumption. A lack of deposition by the precursor alone, or a window's upper end, is therefore no sign that it's stable. In the other limit, if its carbon can also become graphite with no barrier, which may be too easy, the precursor alone first goes on depositing at 400 °C in rev-vdW-DF2. Only bare C atoms and chains become graphite, so any other fragments can jam the face, and delay that by over 100 K.", "rev-vdW-DF2": 323.0, "r²SCAN+rVV10": 323.0, "optB88-vdW": 323.0, "RPBE": 323.0}, {"member": "ScCp3", "note": "Perhaps lower in rev-vdW-DF2, r²SCAN+rVV10, optB88-vdW and RPBE. As the precursor lands, a ligand already lets go of much of its hold on the metal, so its binding includes that, and its first barriers aren't those of the whole molecule. Whether a search finds such a form is partly chance, and can make similar precursors' binding differ by over 2 eV. The precursor's carbon has no sink in the model's main runs, so any that stays shuts the face, and limits the growth by assumption. A lack of deposition by the precursor alone, or a window's upper end, is therefore no sign that it's stable. In the other limit, if its carbon can also become graphite with no barrier, which may be too easy, the precursor alone first goes on depositing at 425 °C in rev-vdW-DF2. Only bare C atoms and chains become graphite, so any other fragments can jam the face, and delay that by over 100 K.", "rev-vdW-DF2": 323.0, "r²SCAN+rVV10": 323.0, "optB88-vdW": 323.0, "RPBE": 323.0}]}, {"quantity": "the lowest temperature at which the precursor by itself goes on depositing if its carbon can also become graphite with no barrier, in K", "methods_and_checks": ["Our own mean-field simulations of thermal ALD on one face of the film, every 25 °C from 50 to 650 °C, with rate constants from plane-wave DFT: rev-vdW-DF2's structures and vibrations, and each functional's single points. Doses are 10 Pa of the precursor for 2 s and 100 Pa of each co-reactant for 10 s. optB88-vdW is close kin to rev-vdW-DF2, and RPBE has no dispersion, which can give a molecule a false barrier to landing. The model has only the film's own surface and buries free carbon only where a quantity says so, so it can miss the decomposition that ends a real window. It assumes that by-products never return, so that an uphill cycle can run, that a dose of Si or B limits itself, and that just one layer of a compound film can react in a cycle, and mixes freely. It also assumes that H and a co-reactant's own species don't crowd the precursor's, though in DFT's layers they do. Many windows rest on that, so a note gives rev-vdW-DF2's value with shared crowding where it differs. Each cycle has its own list of steps, whose choice can change a carbon-bearing precursor's growth hundreds of times, and decide whether there is any. A full layer can jam, since a step's products need their whole size in it, which can give a false lack of growth. Growth can be very sensitive to those sizes: making one residue 7% smaller cut one cycle's a hundredfold, and giving fragments that differ only in H their own sizes, in place of one, moved some onsets by over 200 K, in several functionals alike. Growth counts as the film's where it's near its composition, the precursor doesn't go on depositing with its residues, and no one foreign solid stays favoured, with over one atom a nm² of its foreign elements on the face, through all the doses (in unlimited growth, the precursor's) of the last cycle, or of most of the last ones where they swing. One usually is after some dose, so a real film may be impure. Growth doesn't count as self-limited where a longer dose of the precursor, or of a co-reactant with Al or Zn, was found to raise the deposit steeply, to several layers. All four functionals put every checked deposition from a halide, a carbonyl or RuO4 too far uphill, by about half of its enthalpy's mean size, so a lack of growth, or etching, may be false even where they agree. This model missed our pass mark against published processes (70% of each outcome right, and temperatures within 50 K, better than guessing their median and 75% in order). So did an earlier version, whose cases guided its changes. It ran at its own doses, on flat faces, and is fitted to no case, but wasn't built blind to any. Growth counted, self-limited or not, at any temperature that the paper tried, unless one foreign solid stayed favoured. The figures are rev-vdW-DF2's. Its new cases are too few for a pass. Of 6 processes that grew the metal, it grew it in 3, but all of those are just old cases with one more dose. In 6 that grew an oxide or a nitride, it grew no metal, but nothing else either. For 7 precursors, its temperatures of decomposition were a mean 219 K from the published ones (42% of the absolute temperature; +162 K with its sign), or 120 K (23%; +40 K) if their carbon can become graphite, against 85 K for guessing their median. Many of the published ones are only upper bounds, and one is disputed. On the old cases, which are no test of the changes, it grew the metal in 19 of the 24 that did (RPBE in 4, and rev-vdW-DF2 in 2 if every adsorbate crowds every other), and wrongly in 3 of the 11 that didn't. It was off by 78 K (16%; +58 K) in 18 lowest reported temperatures of growth, against 47 K for guessing, and by 267 K (50%; +255 K) in 8 of decomposition, or 126 K (24%; +37 K) with graphite, against 86 K. Temperatures outside 50 to 650 °C count as those ends, and without graphite 9 of the 15 precursors didn't decompose below 650 °C. Most of the processes that grew the metal burn the ligands of Ru, Rh or Ir, and none confirms the model's growth from a chloride, or of a silicide or an aluminide. The model also missed our pass mark on published processes for Co, Cu, Ni, Pt, W and four nitrides, with no silicide or aluminide among them. They were listed beforehand, but the model was then changed after runs on closely related cycles, and a few weren't calculated. In rev-vdW-DF2 it grew the metal in 13 of 15 that did (7 if every adsorbate crowds every other, and 4 in RPBE), though two of those were only a Cu precursor's own decomposition. The count stayed at 13 until more of nitrogen's steps were added, which made it 14, but that came after these results had been seen, so the gain is no test. It grew the metal in just 2 of 12 more that had been set aside as poorer tests. It grew a conducting nitride in 2 of 10 that did, and only from 450 °C. Of 28 that gave an oxide, another nitride or nothing, it wrongly grew the conductor in 11 (4 with that crowding), and nothing in 14. With O₂ or O₃ as the only co-reactant, all 12 processes of Co, Cu, Ni and W really gave oxides, but it gave the metal in 7. It was off by a mean 122 K (23% of the absolute temperature; +89 K with its sign) in 11 lowest reported temperatures of growth, most of all on the nitrides, against 79 K for guessing their median. In 11 temperatures of decomposition, many only bounds and none on Cu or Ni, it was off by 264 K (51%; +264 K), or 135 K (26%; +84 K) with graphite, against 66 K. Those figures count as 650 °C the 2 that didn't grow below that, and the 7 that didn't decompose (1 with graphite)."], "members": [{"member": "Sc(Me-amd)3", "note": "No temperature can be given in RPBE. With shared crowding, 773 K. The precursor's carbon has no sink in the model's main runs, so any that stays shuts the face, and limits the growth by assumption. A lack of deposition by the precursor alone, or a window's upper end, is therefore no sign that it's stable. In the other limit, if its carbon can also become graphite with no barrier, which may be too easy, the precursor alone first goes on depositing at 475 °C in rev-vdW-DF2. Only bare C atoms and chains become graphite, so any other fragments can jam the face, and delay that by over 100 K.", "rev-vdW-DF2": 748.0, "r²SCAN+rVV10": 823.0, "optB88-vdW": 773.0}, {"member": "Sc(Me-amd)Cp2", "note": "No temperature can be given in RPBE. As the precursor lands, a ligand already lets go of much of its hold on the metal, so its binding includes that, and its first barriers aren't those of the whole molecule. Whether a search finds such a form is partly chance, and can make similar precursors' binding differ by over 2 eV. The precursor's carbon has no sink in the model's main runs, so any that stays shuts the face, and limits the growth by assumption. A lack of deposition by the precursor alone, or a window's upper end, is therefore no sign that it's stable. In the other limit, if its carbon can also become graphite with no barrier, which may be too easy, the precursor alone first goes on depositing at 450 °C in rev-vdW-DF2. Only bare C atoms and chains become graphite, so any other fragments can jam the face, and delay that by over 100 K.", "rev-vdW-DF2": 723.0, "r²SCAN+rVV10": 798.0, "optB88-vdW": 773.0}, {"member": "Sc(MeCp)3", "note": "No temperature can be given in RPBE. With shared crowding, 623 K. Any metal from the precursor by itself grows at this compound face's rates, though it would soon cover the face, so such growth may be false. As the precursor lands, a ligand already lets go of much of its hold on the metal, so its binding includes that, and its first barriers aren't those of the whole molecule. Whether a search finds such a form is partly chance, and can make similar precursors' binding differ by over 2 eV. The precursor's carbon has no sink in the model's main runs, so any that stays shuts the face, and limits the growth by assumption. A lack of deposition by the precursor alone, or a window's upper end, is therefore no sign that it's stable. In the other limit, if its carbon can also become graphite with no barrier, which may be too easy, the precursor alone first goes on depositing at 325 °C in rev-vdW-DF2. Only bare C atoms and chains become graphite, so any other fragments can jam the face, and delay that by over 100 K.", "rev-vdW-DF2": 598.0, "r²SCAN+rVV10": 623.0, "optB88-vdW": 573.0}, {"member": "Sc(N(CH3)2)3", "note": "With shared crowding, 673 K. Any metal from the precursor by itself grows at this compound face's rates, though it would soon cover the face, so such growth may be false. The precursor's carbon has no sink in the model's main runs, so any that stays shuts the face, and limits the growth by assumption. A lack of deposition by the precursor alone, or a window's upper end, is therefore no sign that it's stable. In the other limit, if its carbon can also become graphite with no barrier, which may be too easy, the precursor alone first goes on depositing at 425 °C in rev-vdW-DF2. Only bare C atoms and chains become graphite, so any other fragments can jam the face, and delay that by over 100 K.", "rev-vdW-DF2": 698.0, "r²SCAN+rVV10": 748.0, "optB88-vdW": 673.0, "RPBE": 698.0}, {"member": "Sc(acac)3", "note": "No temperature can be given in rev-vdW-DF2, r²SCAN+rVV10 and optB88-vdW. As the precursor lands, a ligand already lets go of much of its hold on the metal, so its binding includes that, and its first barriers aren't those of the whole molecule. Whether a search finds such a form is partly chance, and can make similar precursors' binding differ by over 2 eV. The precursor's carbon has no sink in the model's main runs, so any that stays shuts the face, and limits the growth by assumption. A lack of deposition by the precursor alone, or a window's upper end, is therefore no sign that it's stable. In the other limit, if its carbon can also become graphite with no barrier, which may be too easy, the precursor alone still stops up to 650 °C in rev-vdW-DF2. Other residues, or fragments that don't reach bare C, can still shut the face, so that is no sign of stability either.", "RPBE": 898.0}, {"member": "ScCp2Cl", "note": "With shared crowding, 748 K. The precursor's carbon has no sink in the model's main runs, so any that stays shuts the face, and limits the growth by assumption. A lack of deposition by the precursor alone, or a window's upper end, is therefore no sign that it's stable. In the other limit, if its carbon can also become graphite with no barrier, which may be too easy, the precursor alone first goes on depositing at 400 °C in rev-vdW-DF2. Only bare C atoms and chains become graphite, so any other fragments can jam the face, and delay that by over 100 K.", "rev-vdW-DF2": 673.0, "r²SCAN+rVV10": 748.0, "optB88-vdW": 698.0, "RPBE": 773.0}, {"member": "ScCp3", "note": "As the precursor lands, a ligand already lets go of much of its hold on the metal, so its binding includes that, and its first barriers aren't those of the whole molecule. Whether a search finds such a form is partly chance, and can make similar precursors' binding differ by over 2 eV. The precursor's carbon has no sink in the model's main runs, so any that stays shuts the face, and limits the growth by assumption. A lack of deposition by the precursor alone, or a window's upper end, is therefore no sign that it's stable. In the other limit, if its carbon can also become graphite with no barrier, which may be too easy, the precursor alone first goes on depositing at 425 °C in rev-vdW-DF2. Only bare C atoms and chains become graphite, so any other fragments can jam the face, and delay that by over 100 K.", "rev-vdW-DF2": 698.0, "r²SCAN+rVV10": 748.0, "optB88-vdW": 673.0, "RPBE": 698.0}]}, {"quantity": "the width of the film's window of self-limited growth up to 400 °C, in K (25 for each temperature in it)", "methods_and_checks": ["Our own mean-field simulations of thermal ALD on one face of the film, every 25 °C from 50 to 650 °C, with rate constants from plane-wave DFT: rev-vdW-DF2's structures and vibrations, and each functional's single points. Doses are 10 Pa of the precursor for 2 s and 100 Pa of each co-reactant for 10 s. optB88-vdW is close kin to rev-vdW-DF2, and RPBE has no dispersion, which can give a molecule a false barrier to landing. The model has only the film's own surface and buries free carbon only where a quantity says so, so it can miss the decomposition that ends a real window. It assumes that by-products never return, so that an uphill cycle can run, that a dose of Si or B limits itself, and that just one layer of a compound film can react in a cycle, and mixes freely. It also assumes that H and a co-reactant's own species don't crowd the precursor's, though in DFT's layers they do. Many windows rest on that, so a note gives rev-vdW-DF2's value with shared crowding where it differs. Each cycle has its own list of steps, whose choice can change a carbon-bearing precursor's growth hundreds of times, and decide whether there is any. A full layer can jam, since a step's products need their whole size in it, which can give a false lack of growth. Growth can be very sensitive to those sizes: making one residue 7% smaller cut one cycle's a hundredfold, and giving fragments that differ only in H their own sizes, in place of one, moved some onsets by over 200 K, in several functionals alike. Growth counts as the film's where it's near its composition, the precursor doesn't go on depositing with its residues, and no one foreign solid stays favoured, with over one atom a nm² of its foreign elements on the face, through all the doses (in unlimited growth, the precursor's) of the last cycle, or of most of the last ones where they swing. One usually is after some dose, so a real film may be impure. Growth doesn't count as self-limited where a longer dose of the precursor, or of a co-reactant with Al or Zn, was found to raise the deposit steeply, to several layers. All four functionals put every checked deposition from a halide, a carbonyl or RuO4 too far uphill, by about half of its enthalpy's mean size, so a lack of growth, or etching, may be false even where they agree. This model missed our pass mark against published processes (70% of each outcome right, and temperatures within 50 K, better than guessing their median and 75% in order). So did an earlier version, whose cases guided its changes. It ran at its own doses, on flat faces, and is fitted to no case, but wasn't built blind to any. Growth counted, self-limited or not, at any temperature that the paper tried, unless one foreign solid stayed favoured. The figures are rev-vdW-DF2's. Its new cases are too few for a pass. Of 6 processes that grew the metal, it grew it in 3, but all of those are just old cases with one more dose. In 6 that grew an oxide or a nitride, it grew no metal, but nothing else either. For 7 precursors, its temperatures of decomposition were a mean 219 K from the published ones (42% of the absolute temperature; +162 K with its sign), or 120 K (23%; +40 K) if their carbon can become graphite, against 85 K for guessing their median. Many of the published ones are only upper bounds, and one is disputed. On the old cases, which are no test of the changes, it grew the metal in 19 of the 24 that did (RPBE in 4, and rev-vdW-DF2 in 2 if every adsorbate crowds every other), and wrongly in 3 of the 11 that didn't. It was off by 78 K (16%; +58 K) in 18 lowest reported temperatures of growth, against 47 K for guessing, and by 267 K (50%; +255 K) in 8 of decomposition, or 126 K (24%; +37 K) with graphite, against 86 K. Temperatures outside 50 to 650 °C count as those ends, and without graphite 9 of the 15 precursors didn't decompose below 650 °C. Most of the processes that grew the metal burn the ligands of Ru, Rh or Ir, and none confirms the model's growth from a chloride, or of a silicide or an aluminide. The model also missed our pass mark on published processes for Co, Cu, Ni, Pt, W and four nitrides, with no silicide or aluminide among them. They were listed beforehand, but the model was then changed after runs on closely related cycles, and a few weren't calculated. In rev-vdW-DF2 it grew the metal in 13 of 15 that did (7 if every adsorbate crowds every other, and 4 in RPBE), though two of those were only a Cu precursor's own decomposition. The count stayed at 13 until more of nitrogen's steps were added, which made it 14, but that came after these results had been seen, so the gain is no test. It grew the metal in just 2 of 12 more that had been set aside as poorer tests. It grew a conducting nitride in 2 of 10 that did, and only from 450 °C. Of 28 that gave an oxide, another nitride or nothing, it wrongly grew the conductor in 11 (4 with that crowding), and nothing in 14. With O₂ or O₃ as the only co-reactant, all 12 processes of Co, Cu, Ni and W really gave oxides, but it gave the metal in 7. It was off by a mean 122 K (23% of the absolute temperature; +89 K with its sign) in 11 lowest reported temperatures of growth, most of all on the nitrides, against 79 K for guessing their median. In 11 temperatures of decomposition, many only bounds and none on Cu or Ni, it was off by 264 K (51%; +264 K), or 135 K (26%; +84 K) with graphite, against 66 K. Those figures count as 650 °C the 2 that didn't grow below that, and the 7 that didn't decompose (1 with graphite)."], "members": [{"member": "Sc(Me-amd)3", "note": "The precursor's carbon has no sink in the model's main runs, so any that stays shuts the face, and limits the growth by assumption. A lack of deposition by the precursor alone, or a window's upper end, is therefore no sign that it's stable. In the other limit, if its carbon can also become graphite with no barrier, which may be too easy, the precursor alone first goes on depositing at 475 °C in rev-vdW-DF2. Only bare C atoms and chains become graphite, so any other fragments can jam the face, and delay that by over 100 K.", "rev-vdW-DF2": 0.0, "r²SCAN+rVV10": 0.0, "optB88-vdW": 0.0, "RPBE": 0.0}, {"member": "Sc(Me-amd)Cp2", "note": "As the precursor lands, a ligand already lets go of much of its hold on the metal, so its binding includes that, and its first barriers aren't those of the whole molecule. Whether a search finds such a form is partly chance, and can make similar precursors' binding differ by over 2 eV. The precursor's carbon has no sink in the model's main runs, so any that stays shuts the face, and limits the growth by assumption. A lack of deposition by the precursor alone, or a window's upper end, is therefore no sign that it's stable. In the other limit, if its carbon can also become graphite with no barrier, which may be too easy, the precursor alone first goes on depositing at 450 °C in rev-vdW-DF2. Only bare C atoms and chains become graphite, so any other fragments can jam the face, and delay that by over 100 K.", "rev-vdW-DF2": 0.0, "r²SCAN+rVV10": 0.0, "optB88-vdW": 0.0, "RPBE": 0.0}, {"member": "Sc(MeCp)3", "note": "Any metal from the precursor by itself grows at this compound face's rates, though it would soon cover the face, so such growth may be false. As the precursor lands, a ligand already lets go of much of its hold on the metal, so its binding includes that, and its first barriers aren't those of the whole molecule. Whether a search finds such a form is partly chance, and can make similar precursors' binding differ by over 2 eV. The precursor's carbon has no sink in the model's main runs, so any that stays shuts the face, and limits the growth by assumption. A lack of deposition by the precursor alone, or a window's upper end, is therefore no sign that it's stable. In the other limit, if its carbon can also become graphite with no barrier, which may be too easy, the precursor alone first goes on depositing at 325 °C in rev-vdW-DF2. Only bare C atoms and chains become graphite, so any other fragments can jam the face, and delay that by over 100 K.", "rev-vdW-DF2": 0.0, "r²SCAN+rVV10": 0.0, "optB88-vdW": 0.0, "RPBE": 0.0}, {"member": "Sc(N(CH3)2)3", "note": "Any metal from the precursor by itself grows at this compound face's rates, though it would soon cover the face, so such growth may be false. The precursor's carbon has no sink in the model's main runs, so any that stays shuts the face, and limits the growth by assumption. A lack of deposition by the precursor alone, or a window's upper end, is therefore no sign that it's stable. In the other limit, if its carbon can also become graphite with no barrier, which may be too easy, the precursor alone first goes on depositing at 425 °C in rev-vdW-DF2. Only bare C atoms and chains become graphite, so any other fragments can jam the face, and delay that by over 100 K.", "rev-vdW-DF2": 0.0, "r²SCAN+rVV10": 0.0, "optB88-vdW": 0.0, "RPBE": 0.0}, {"member": "Sc(acac)3", "note": "As the precursor lands, a ligand already lets go of much of its hold on the metal, so its binding includes that, and its first barriers aren't those of the whole molecule. Whether a search finds such a form is partly chance, and can make similar precursors' binding differ by over 2 eV. The precursor's carbon has no sink in the model's main runs, so any that stays shuts the face, and limits the growth by assumption. A lack of deposition by the precursor alone, or a window's upper end, is therefore no sign that it's stable. In the other limit, if its carbon can also become graphite with no barrier, which may be too easy, the precursor alone still stops up to 650 °C in rev-vdW-DF2. Other residues, or fragments that don't reach bare C, can still shut the face, so that is no sign of stability either.", "rev-vdW-DF2": 0.0, "r²SCAN+rVV10": 0.0, "optB88-vdW": 0.0, "RPBE": 0.0}, {"member": "ScBr3", "note": "In rev-vdW-DF2 ScBr3's dose is over 10,000 times its vapour pressure at 50 to 325 °C, so it would probably just condense there. The model doesn't let it, so any growth there may be false.", "rev-vdW-DF2": 0.0, "r²SCAN+rVV10": 0.0, "optB88-vdW": 0.0, "RPBE": 0.0}, {"member": "ScCl3", "note": "In rev-vdW-DF2 ScCl3's dose is over 10,000 times its vapour pressure at 50 to 350 °C, so it would probably just condense there. The model doesn't let it, so any growth there may be false.", "rev-vdW-DF2": 0.0, "r²SCAN+rVV10": 0.0, "optB88-vdW": 0.0, "RPBE": 0.0}, {"member": "ScCp2Cl", "note": "The precursor's carbon has no sink in the model's main runs, so any that stays shuts the face, and limits the growth by assumption. A lack of deposition by the precursor alone, or a window's upper end, is therefore no sign that it's stable. In the other limit, if its carbon can also become graphite with no barrier, which may be too easy, the precursor alone first goes on depositing at 400 °C in rev-vdW-DF2. Only bare C atoms and chains become graphite, so any other fragments can jam the face, and delay that by over 100 K.", "rev-vdW-DF2": 0.0, "r²SCAN+rVV10": 0.0, "optB88-vdW": 0.0, "RPBE": 0.0}, {"member": "ScCp3", "note": "As the precursor lands, a ligand already lets go of much of its hold on the metal, so its binding includes that, and its first barriers aren't those of the whole molecule. Whether a search finds such a form is partly chance, and can make similar precursors' binding differ by over 2 eV. The precursor's carbon has no sink in the model's main runs, so any that stays shuts the face, and limits the growth by assumption. A lack of deposition by the precursor alone, or a window's upper end, is therefore no sign that it's stable. In the other limit, if its carbon can also become graphite with no barrier, which may be too easy, the precursor alone first goes on depositing at 425 °C in rev-vdW-DF2. Only bare C atoms and chains become graphite, so any other fragments can jam the face, and delay that by over 100 K.", "rev-vdW-DF2": 0.0, "r²SCAN+rVV10": 0.0, "optB88-vdW": 0.0, "RPBE": 0.0}, {"member": "ScI3", "note": "In rev-vdW-DF2 ScI3's dose is over 10,000 times its vapour pressure at 50 to 325 °C, so it would probably just condense there. The model doesn't let it, so any growth there may be false.", "rev-vdW-DF2": 0.0, "r²SCAN+rVV10": 0.0, "optB88-vdW": 0.0, "RPBE": 0.0}]}]}